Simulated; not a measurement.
{"formula": "PdIn6Bi2", "space_group": "P-62m", "property": "Bader charges", "method": {"name": "r²SCAN+rVV10, with Bader's analysis of the density", "program": "our DFT code", "known_error": "In our tests on over 100 crystals, our DFT code's and VASP's mean charges of an element differed by 0.01 e in the median, and by about 0.3 e at most, in perchlorates, where our DFT code's match a calculation with all the electrons."}, "notes": ["A Bader charge is not an oxidation state: in a salt it's usually smaller, and in an alloy it also counts how the atoms share the space.", "Our own script averages the atoms' charges, and gives any maximum of the density on a bond between two like atoms of a non-metal or metalloid to those atoms.", "Electrons between the atoms, as in an electride, count as an atom's unless the density has a maximum there.", "The values leave out spin–orbit coupling."], "structure": {"cell": {"a": 7.977, "c": 4.259}, "sites": [["Pd", "1a", 0, 0, 0], ["In", "3f", 0.3622, 0, 0], ["In", "3g", 0.7651, 0, 0.5], ["Bi", "2d", "1/3", "2/3", 0.5]], "relaxed_in": "r²SCAN+rVV10", "starting_structure": "a calculated one from the Alexandria database"}, "values": {"mean_charges_e": {"Pd": -0.88, "In": 0.26, "Bi": -0.35}, "mean_basin_volumes_Å3": {"Pd": 21.4, "In": 24.6, "Bi": 32.7}}, "ground_state": {"method": "r²SCAN+rVV10", "program": "our DFT code", "energy_above_hull_meV_per_atom": 72, "magnetic_order": "none"}, "run_times": {"this_property": ["Our DFT code, r²SCAN+rVV10 single point with Bader charges (9 atoms, 588 k-points): 47 s on 4 vCPUs (AMD EPYC)."]}}